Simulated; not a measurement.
{"formula": "Cd2UOsO8", "space_group": "Cmmm", "property": "spin–orbit splittings at the band edges", "method": {"name": "r²SCAN with spin–orbit coupling", "program": "dft", "known_error": "In our tests on 11 semiconductors with no atom heavier than tellurium, r²SCAN's split-off energies were typically 5% under the measured ones (in Carrier and Wei, arXiv:cond-mat/0403409), while its gaps are usually too narrow, and its spin splittings have had only one test against measurement (Sakano et al., arXiv:1205.3005)."}, "notes": ["The bands, and so the gap, were made self-consistent with spin–orbit coupling, with no atom moved.", "The crystal has an inversion, which with time reversal keeps every level twofold, so no band's spins are split.", "Coordinates of k are in the reciprocal axes of the conventional cell.", "The remaining notes are on the crystal's structure and ground state.", "Where empty 5f levels set the gap, that in r²SCAN can be far narrower than a hybrid functional's, and we haven't tested it against measurement."], "structure": {"cell": {"a": 6.977, "b": 7.096, "c": 6.494}, "sites": [["Cd", "4k", 0, 0, 0.2582], ["U", "2b", 0.5, 0, 0], ["Os", "2c", 0.5, 0, 0.5], ["O", "4g", 0.2196, 0, 0], ["O", "4h", 0.2448, 0, 0.5], ["O", "8n", 0, 0.3141, 0.2669]], "relaxed_in": "r²SCAN", "starting_structure": "a calculated one from the Alexandria database"}, "values": {"r²SCAN_gap_without_the_coupling_eV": 0.34, "r²SCAN_gap_with_the_coupling_eV": 0.35, "valence_top_at": "near k = (0.33, 0, 0.5)", "conduction_bottom_at": "near k = (0.67, 0, 0.5)", "valence_spin_splitting_meV": 0, "valence_spin_splitting_coefficient_α_eV_Å": 0, "conduction_spin_splitting_meV": 0, "conduction_spin_splitting_coefficient_α_eV_Å": 0}, "ground_state": {"method": "r²SCAN", "program": "dft", "energy_above_hull_meV_per_atom": 45, "magnetic_order": "none"}, "notes_on_the_results": {"notes": ["Without the coupling, neither edge is a threefold level that lies clear of the other bands, so no split-off energy is given."]}, "run_times": {"this_property": ["r²SCAN+SOC single point with band energies (12 atoms, 96 k-points, with a search for the band edges over many further k-points): 8 s on 16 vCPUs (Intel Xeon)."]}}